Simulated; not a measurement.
{"formula": "CaRhGa2", "space_group": "Pnma", "property": "Bader charges", "method": {"name": "r²SCAN, with Bader's analysis of the density", "program": "our DFT code", "known_error": "In our tests on over 100 crystals, our DFT code's and VASP's mean charges of an element differed by 0.01 e in the median, and by about 0.3 e at most, in perchlorates, where our DFT code's match a calculation with all the electrons."}, "notes": ["A Bader charge is not an oxidation state: in a salt it's usually smaller, and in an alloy it also counts how the atoms share the space.", "Our own script averages the atoms' charges, and gives any maximum of the density on a bond between two like atoms of a non-metal or metalloid to those atoms.", "Electrons between the atoms, as in an electride, count as an atom's unless the density has a maximum there."], "values": {"mean_charges_e": {"Ca": 1.36, "Rh": -1.2, "Ga": -0.08}, "mean_basin_volumes_Å3": {"Ca": 13.8, "Rh": 22.9, "Ga": 19.1}}, "structure": {"cell": {"a": 7.454, "b": 6.837, "c": 5.877}, "sites": [["Ca", "4c", 0.036, 0.25, 0.1108], ["Rh", "4c", 0.3631, 0.25, 0.8486], ["Ga", "8d", 0.1585, 0.0566, 0.5885]], "relaxed_in": "r²SCAN", "starting_structure": "a calculated one from the Open Quantum Materials Database"}, "ground_state": {"method": "r²SCAN", "program": "our DFT code", "energy_above_hull_meV_per_atom": 0, "magnetic_order": "none"}, "run_times": {"this_property": ["Our DFT code, r²SCAN single point with Bader charges (16 atoms, 300 k-points): 19 s on 16 vCPUs (AMD EPYC)."]}}